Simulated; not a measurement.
{"formula": "HgCd3Te4", "space_group": "P-43m", "property": "point defect", "of": {"defect": "Li on Hg's site"}, "method": {"name": "r²SCAN+rVV10 supercell at one k-point, searched from several starting structures in PBEsol, corrected for its size, and set against HSE06's band edges", "program": "VASP 6.6.1, with our DFT code for the band edges and the permittivity, and pydefect 0.10.1 for the correction", "known_error": "Twenty-four acceptors' levels were 0.26 eV from measured ones on average, and mostly too deep; formation energies were 0.5 eV off for Schottky and Frenkel pairs, nearly all in halides, and a like calculation of neutral oxygen vacancies was 0.8 eV off."}, "notes": ["Charges from +1 to −1 were calculated, in a supercell of 48 atoms whose images lie 11.3 Å apart. There, at one mean-value k-point, away from Γ, VASP relaxed eight defect structures with PBEsol, and then, with r²SCAN+rVV10, the best at each charge that the defect held. A relaxation stops, often at its first step in the second functional, once it is predicted to gain under 4 meV more in the first or 8 meV in the second, and that gain is counted. One that runs out of steps may have up to 50 meV left. The size correction (after Kumagai and Oba) uses a static permittivity of 13.2.", "The remaining notes are on the crystal's structure and ground state.", "The ground state's two gaps alone don't show whether spin–orbit coupling has inverted the bands.", "Without spin–orbit coupling, a narrow gap in r²SCAN+rVV10 of a compound of Sb, Te, Hg or Tl can be too wide as well as too narrow.", "With spin–orbit coupling a gap in r²SCAN+rVV10 is usually too narrow, unless the bands are inverted, so it needn't be nearer the real one than the gap without."], "caution": "Some of these results are doubtful; see the notes after them.", "structure": {"cell": {"a": 6.519}, "sites": [["Hg", "1a", 0, 0, 0], ["Cd", "3c", 0, 0.5, 0.5], ["Te", "4e", 0.2506, 0.2506, 0.2506]], "relaxed_in": "r²SCAN+rVV10", "starting_structure": "an ordered model of a disordered alloy, made by putting other elements into a structure from the Materials Project or the Crystallography Open Database and relaxing it with the learned potential PET-OMat"}, "values": {"host_band_gap_eV": 1.12, "stable_charges": [0, -1], "transition_levels": [{"charges": "0/-1", "above_valence_band_eV": 0.04, "below_conduction_band_eV": 1.08, "kind": "shallow acceptor"}], "formation_energy_with_fermi_level_at_valence_band_top_eV": {"+1": 1.44, "0": 0.8, "-1": 0.84}, "formation_energy_with_fermi_level_in_mid_gap_eV": 0.28, "growth_for_these_energies": {"favours_the_defect": "most", "chemical_potentials_from_elements_at_0_K_eV": {"Li": -1.77, "Hg": -0.32}, "in_equilibrium_with": ["elemental Te", "solid CdTe from the Materials Project", "solid Li₂Te from the Materials Project"]}}, "ground_state": {"method": "r²SCAN+rVV10", "program": "our DFT code", "energy_above_hull_meV_per_atom": 4, "magnetic_order": "none"}, "notes_on_the_results": {"notes": ["Aligned by the mean electrostatic potential, HSE06's valence-band top lies 0.21 eV below r²SCAN+rVV10's, and its conduction-band bottom 0.21 eV above r²SCAN+rVV10's, whose gap is 0.70 eV with the supercell's settings. These values leave out spin–orbit coupling, which narrows the ground state's gap by 0.26 eV. Unless it is said below, a deep level stays put while those edges move, so its depth changes by that edge's shift.", "The level (0/−1) is shallow: no deeper state of its hole was found by a search that began in PBEsol, and a hydrogen-like model with a calculated band mass of 0.52 free-electron masses binds it by roughly 0.041 eV. No positive state was found to be stable in the gap (though the crossing (+1/−1) lies only 0.30 eV inside the valence band).", "At a charge of −1, it has 4 Te at 2.73 Å, where Hg had 4 Te at 2.83 Å.", "At a charge of +1 it or the atoms near it can rearrange, but the best such structure that was found misses being stable by 0.65 eV where it comes nearest: it has 4 Te at 2.60 to 2.78 Å, where Hg had 4 Te at 2.83 Å, and lies 0.6 Å off the site, and 2 Te atoms have moved 0.9 Å off their sites.", "These energies put the crystal 4 meV per atom above its competing phases of other formulas, which is within the functional's error, so it is taken as level with them, which narrows the chemical potentials' range or fixes them.", "With the Fermi level less than 0.28 eV below the conduction-band bottom its energy is below zero, so it would form until it had pushed the Fermi level back.", "Places off the site weren't searched at a charge of −1, and so small an ion may lie lower at one. Only the nearest neighbours are listed, so longer bonds may be left out.", "Another form of this crystal is 1 meV per atom lower, so this one may be unstable to a distortion that this supercell can't hold."]}, "run_times": {"this_property": ["Our DFT code, r²SCAN single point, 2 runs (8 atoms): 6 s (32 k-points) and 10 s (128 k-points) on 4 vCPUs (AMD EPYC).", "Our DFT code, r²SCAN single point with band energies, 3 runs (8 atoms, 5×5×5 k-mesh): from 9 s (bands at 2 k-points) to 16 s (bands at 36 k-points) on 4 vCPUs (AMD EPYC), summing to 35 s.", "Our DFT code, HSE06 single point (8 atoms, 54 k-points): 28 s on 16 vCPUs (AMD EPYC).", "Our DFT code, r²SCAN DFPT Γ-point phonons, permittivity and Born charges with their ground state (8 atoms, 128 k-points, 128-point k-mesh for the density and further k-points of its own for the field's response): 70 s on 16 vCPUs (AMD EPYC).", "pydefect, finite-size charge corrections, 7 runs: 2 to 3 s each on 4 vCPUs (AMD EPYC), summing to 17 s.", "Its runs, timed or not, include those on the perfect crystal, and any on an element, but not those behind its hull of competing phases."]}}